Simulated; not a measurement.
{"formula": "Sc2TiZn3", "space_group": "P4/mmm", "property": "electric field gradients and quadrupole couplings", "method": {"name": "r²SCAN", "program": "dft", "known_error": "In our tests on 74 crystals, none a known magnet or with a U, 83 quadrupole couplings lay typically 10% from the measured ones, but small ones can be far off, and in four salts with nearly degenerate d orbitals Fe's Mössbauer splittings were mostly 1.6 to 3 times too large."}, "notes": ["The gradients are for atoms at rest. Vzz is the tensor's principal value of largest size. A coupling is the size of eQVzz/h, for the isotope's tabulated quadrupole moment Q (Stone, IAEA, INDC(NDS)-0833, 2021). A site's number counts its element's sites in the structure's order.", "The gradients are those of the magnetic state, whose order, uneven filling of the orbitals or slight distortion can give a site a gradient or an asymmetry that the structure's symmetry forbids. Where it makes a site's atoms differ, the largest is given. An NQR line leaves out the hyperfine field of that order, which would split it.", "The remaining notes are on the crystal's structure and ground state.", "r²SCAN can give a metal moments that are too large, or that the real one lacks, and can choose the wrong order."], "caution": "Some of these results are doubtful; see the notes after them.", "values": {"sites": {"Sc": {"Vzz_1e21_V_per_m2": -0.77, "asymmetry": 0.3, "Vzz_axis": "along c (towards a neighbouring Ti)", "isotope": "45Sc", "quadrupole_coupling_size_MHz": 4.09, "highest_NQR_line_MHz": 0.868}, "Ti": {"Vzz_1e21_V_per_m2": -0.92, "asymmetry": 0.78, "isotope": "49Ti", "quadrupole_coupling_size_MHz": 5.51, "highest_NQR_line_MHz": 1.1}, "Zn1": {"Vzz_1e21_V_per_m2": -0.27, "asymmetry": 0.4, "isotope": "67Zn", "quadrupole_coupling_size_MHz": 0.805, "highest_NQR_line_MHz": 0.234}, "Zn2": {"Vzz_1e21_V_per_m2": 0.48, "asymmetry": 0.51, "isotope": "67Zn", "quadrupole_coupling_size_MHz": 1.4, "highest_NQR_line_MHz": 0.402}}}, "structure": {"cell": {"a": 3.3, "c": 9.598}, "sites": [["Sc", "2g", 0, 0, 0.3244], ["Ti", "1a", 0, 0, 0], ["Zn", "1d", 0.5, 0.5, 0.5], ["Zn", "2h", 0.5, 0.5, 0.1507]], "relaxed_in": "r²SCAN", "starting_structure": "a calculated one from the Alexandria database"}, "ground_state": {"method": "r²SCAN", "program": "dft", "energy_above_hull_meV_per_atom": 21, "magnetic_order": "antiferromagnetic"}, "notes_on_the_results": {"notes": ["At Ti, Zn1 and Zn2, a coarser mesh of k-points may change the gradient by up to a quarter, or by 0.04 × 10²¹ V/m² where it is small.", "The remaining notes are on the crystal's structure and ground state.", "In its magnetic order, a distortion strains the crystal by up to 0.2%, which is averaged out in the structure that is given."]}, "run_times": {"this_property": ["r²SCAN single point with electric field gradients, 2 runs (12 atoms, spin-polarised): 24 s (440 k-points) and 37 s (880 k-points) on 16 vCPUs (AMD EPYC)."]}}